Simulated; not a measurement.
{"formula": "Bi2PdF8", "space_group": "C2/m", "property": "magnetic ground state among collinear orders", "method": {"name": "r²SCAN+rVV10", "program": "dft", "known_error": "On insulators without a U in our tests, it told rightly whether a magnet has a net moment or is an antiferromagnet in 124 of 135, missed measured ordered moments by 0.4 μB on average, and gave an order to 9 of 22 that really have none. Its competing phases and elements may have used any of our builds. Put on one zero, their energies agreed within 0.13 meV per atom in nine of ten, but about one magnetic run in fifty ended in another state."}, "notes": ["The moments are spins alone, and a site's is that within a sphere whose radius is about 0.4 of its atom's shortest bond.", "A label such as F2 counts that element's sites, in the structure's order.", "The values with spin–orbit coupling rest on a further run, with no atom moved and the spins started along c. All the others leave it out.", "Without a U, the gap in r²SCAN+rVV10 of a compound with moments on an open d shell can be several times too narrow."], "caution": "Some of these results are doubtful; see the notes after them.", "structure": {"cell": {"a": 13.576, "b": 3.68, "c": 5.846, "beta": 103.52}, "sites": [["Bi", "4i", 0.3288, 0, 0.3103], ["Pd", "2a", 0, 0, 0], ["F", "4i", 0.0964, 0, 0.5054], ["F", "4i", 0.1616, 0, 0.9831], ["F", "4i", 0.2907, 0, 0.6677], ["F", "4i", 0.4874, 0, 0.2095]], "relaxed_in": "r²SCAN+rVV10", "starting_structure": "a calculated one from the Alexandria database"}, "values": {"magnetic_order": "antiferromagnetic", "kind_of_order_is_decided_in_this_method": true, "net_moment_μB_per_formula_unit": 0.0, "site_moments_μB": {"Pd": [1.43, -1.43], "F2": [0.06, -0.06]}, "with_spin_orbit": {"sizes_of_spin_moments_μB": {"Pd": 1.42}}, "without_it_on_the_same_k_points": {"sizes_of_spin_moments_μB": {"Pd": 1.43}}, "list_of_orders": [{"order": "the ground state's order (spins opposed in all of the Pd–Pd pairs at 3.68 Å, all at 5.85 Å and half at 7.03 Å)", "energy_meV_per_magnetic_atom": -36}, {"order": "spins opposed in all of the Pd–Pd pairs at 3.68 Å, none at 5.85 Å and half at 7.03 Å", "energy_meV_per_magnetic_atom": -36}, {"order": "spins opposed in half of the Pd–Pd pairs at 3.68 Å, all at 5.85 Å and 3/4 at 7.03 Å", "energy_meV_per_magnetic_atom": -19.0}, {"order": "spins opposed in none of the Pd–Pd pairs at 3.68 Å, none at 5.85 Å and all at 7.03 Å", "energy_meV_per_magnetic_atom": -1.1}, {"order": "parallel spins", "energy_meV_per_magnetic_atom": 0}]}, "ground_state": {"method": "r²SCAN+rVV10", "program": "dft", "energy_above_hull_meV_per_atom": 61}, "notes_on_the_results": {"notes": ["By their coarse meshes of k-points, the list's energies can be several meV off.", "Spins are opposed in all of the Pd–Pd pairs at 3.68 Å. The spins form alternating (1 1 −1) layers, 3.1 Å apart.", "This is the lowest state found from 12 collinear starts. The list's distances and energies, per Pd, are from rougher runs with fewer k-points, on the structure relaxed from parallel spins. With the two compared states relaxed and with the full k-points, this state lies 39 meV per Pd below parallel spins. The list leaves out further states, from −1.1 up."]}}